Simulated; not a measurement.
{"formula": "Sc3Ga", "space_group": "Immm", "property": "magnetic ground state among collinear orders", "method": {"name": "r²SCAN", "program": "dft", "known_error": "On metals with no moment on V to Ni or in an f shell in our tests, it told rightly whether a magnet has a net moment or is an antiferromagnet in 4 of 7, gave moments to 7 of 18 that have no magnetic order, and made weak magnets' moments several times too large. Its competing phases and elements may have used any of our builds. Put on one zero, their energies agreed within 0.13 meV per atom in nine of ten, but about one magnetic run in fifty ended in another state."}, "caution": "Some of these results are doubtful; see the notes after them.", "values": {"magnetic_order": "none", "kind_of_order_is_decided_in_this_method": true, "net_moment_μB_per_formula_unit": 0.0}, "structure": {"cell": {"a": 3.506, "b": 4.774, "c": 10.316}, "sites": [["Sc", "2a", 0, 0, 0], ["Sc", "4j", 0.5, 0, 0.2829], ["Ga", "2c", 0.5, 0.5, 0]], "relaxed_in": "r²SCAN", "starting_structure": "a calculated one from the Alexandria database"}, "ground_state": {"method": "r²SCAN", "program": "dft", "energy_above_hull_meV_per_atom": 50}, "notes_on_the_results": {"notes": ["Another structure of this formula, one from the Materials Project in space group P6_3/mmc, lies 23 meV per atom below the crystal.", "No lower state came from starting with parallel or opposed spins."]}}